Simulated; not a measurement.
{"formula": "Sc4PS3", "space_group": "I4/mmm", "property": "orbital make-up of the electronic states", "method": {"name": "r²SCAN, with Löwdin's projections of the states", "program": "our DFT code", "known_error": "In our tests on 61 crystals, our DFT code and VASP agreed within 0.05 eV on a centre and 1 point on a share nine times in ten, but another choice of orbitals often changes a share by 10 to 60% of itself, and typically moves a centre by 0.1 eV, or by 0.3 for an early metal's d and 0.7 for a metal's p."}, "notes": ["Our DFT code projects the states on free atoms' orbitals, made orthogonal by Löwdin's method, and our own script averages over energy, so counts and shares are approximate.", "A shell's centre is the mean energy of the middle 80% of its filled states, over all its element's atoms, and its marks are the means around their 10% and 90% points. Its count includes its share of the bonds, so a formally empty shell has one too.", "Energies are from the Fermi level, and states are counted down to −17 eV. A shell may have gaps between its marks, so its centre is a mean and needn't be a level. Weight in a distant band can pull a mark far out, and the centre too.", "Densities of states are of both spins, and are converged to about 5%, except beside narrow peaks and in dips. Those at the Fermi level are averaged over about 0.1 eV, so beside a steep edge they take in its tail.", "The rest of the states lies in shells that aren't named, such as most elements' outer s, or in no orbital, as between the atoms. Most metals' empty p shells aren't projected on, so their neighbours' counts and shares take in part of that weight.", "The d shell of Sc is wide enough to take in part of the neighbours' states, so its weight in the filled states and at the Fermi level can be too high."], "values": {"filled_shells": {"Sc 3d": {"electrons_per_atom": 1.9, "centre_eV": -3.64, "lower_mark_eV": null, "upper_mark_eV": -0.3}, "P 3p": {"electrons_per_atom": 4.1, "centre_eV": -3.73, "lower_mark_eV": -5.8, "upper_mark_eV": -2.9}, "S 3p": {"electrons_per_atom": 4.8, "centre_eV": -5.51, "lower_mark_eV": -6.7, "upper_mark_eV": -4.2}}, "states_at_the_fermi_level_per_eV_per_atom": 0.4, "mean_states_per_eV_per_atom_in_ranges_from_the_fermi_level": {"−1.5 to 0 eV": 0.24, "−0.3 to 0 eV": 0.39, "0 to 0.3 eV": 0.44, "0 to 1.5 eV": 0.84}, "shares_at_the_fermi_level_percent": {"Sc 3d": 86, "S 3p": 5, "P 3p": 2, "the rest": 7}, "states_at_the_fermi_level_per_eV_per_atom_of_its_element": {"Sc 3d": 0.68, "P 3p": 0.06, "S 3p": 0.053}}, "structure": {"cell": {"a": 5.234, "c": 10.498}, "sites": [["Sc", "4c", 0, 0.5, 0], ["Sc", "4e", 0, 0, 0.2419], ["P", "2a", 0, 0, 0], ["S", "2b", 0, 0, 0.5], ["S", "4d", 0, 0.5, 0.25]], "relaxed_in": "r²SCAN", "starting_structure": "a calculated one from the Alexandria database"}, "ground_state": {"method": "r²SCAN", "program": "our DFT code", "energy_above_hull_meV_per_atom": 0, "magnetic_order": "none"}, "notes_on_the_results": {"notes": ["Part of Sc 3d lies far down, among the s bands, which pull its lower mark down to −9.5 eV, so that isn't given as a value.", "Within 1.5 eV of the Fermi level the density of states, per eV and atom and averaged over about 0.1 eV, is highest (1.39) at the upper end of that range. Within 1.5 eV of the Fermi level it is lowest (0.083) at the lower end of that range."]}, "run_times": {"this_property": ["Our DFT code, r²SCAN single point with density of states (8 atoms, 8×8×8 k-mesh, 14×14×14 k-mesh for the density of states): 12 s on 16 vCPUs (AMD EPYC)."]}}